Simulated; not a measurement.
{"series": "Ions by the loss of F from ZrF3X, in the gas", "what_changes": "the ligand X", "about": "These values are gathered from the members' own records, and the series may have further members that aren't given here. A pair of members is compared in the methods that have both. The methods disagree on it if two put it in opposite orders, each by more than any stated margin, and it's otherwise too close to tell if one is within that margin. Signs are counted likewise. A percentage is null where the mean size is within the margin. Agreement between methods doesn't show that they're right.", "quantities": [{"quantity": "the threshold at 0 K of dissociative attachment, with the electron on what is lost, in eV", "methods_and_checks": ["A threshold is the least energy that an electron has to bring for the parts at rest, with no barrier or resonance calculated, and a negative one means that the step gives out energy. Single points in PySCF, in a triple-zeta basis with diffuse functions (quadruple zeta for CCSD(T)), on ωB97X-D3(BJ) structures, with a shared spin–orbit shift and, unless the value is vertical, zero-point energy. A member may never have been made. Each ion has the lowest form that any start reached. Other isomers weren't searched for, and may lie lower. Thresholds of attachment aren't checked against measurements."], "members": [{"member": "e⁻ + ZrCpF3 → ZrCpF2 + F⁻ (X = Cp)", "ωB97M-V": 3.1, "PBE0-D3(BJ)": 3.07, "r²SCAN-D4": 3.17, "B2GP-PLYP-D3(BJ)": 3.09}, {"member": "e⁻ + ZrHF3 → ZrHF2 + F⁻ (X = H)", "ωB97M-V": 3.49, "PBE0-D3(BJ)": 3.48, "r²SCAN-D4": 3.55, "B2GP-PLYP-D3(BJ)": 3.48, "CCSD(T)": 3.53}, {"member": "e⁻ + ZrMeF3 → ZrMeF2 + F⁻ (X = Me)", "ωB97M-V": 3.52, "PBE0-D3(BJ)": 3.49, "r²SCAN-D4": 3.55, "B2GP-PLYP-D3(BJ)": 3.5, "CCSD(T)": 3.55}, {"member": "e⁻ + ZrF4 → ZrF3 + F⁻ (X = F)", "ωB97M-V": 3.37, "PBE0-D3(BJ)": 3.35, "r²SCAN-D4": 3.42, "B2GP-PLYP-D3(BJ)": 3.35, "CCSD(T)": 3.41}, {"member": "e⁻ + ZrF3Cl → ZrF2Cl + F⁻ (X = Cl)", "ωB97M-V": 3.29, "PBE0-D3(BJ)": 3.28, "r²SCAN-D4": 3.36, "B2GP-PLYP-D3(BJ)": 3.28, "CCSD(T)": 3.32}, {"member": "e⁻ + ZrF3(NH2) → ZrF2(NH2) + F⁻ (X = NH2, amido)", "ωB97M-V": 3.34, "PBE0-D3(BJ)": 3.3, "r²SCAN-D4": 3.35, "B2GP-PLYP-D3(BJ)": 3.31, "CCSD(T)": 3.35}, {"member": "e⁻ + ZrF3(NMe2) → ZrF2(NMe2) + F⁻ (X = NMe2, dimethylamido)", "ωB97M-V": 3.33, "PBE0-D3(BJ)": 3.28, "r²SCAN-D4": 3.32, "B2GP-PLYP-D3(BJ)": 3.29, "CCSD(T)": 3.33}, {"member": "e⁻ + ZrF3(OH) → ZrF2(OH) + F⁻ (X = OH, hydroxo)", "ωB97M-V": 3.38, "PBE0-D3(BJ)": 3.35, "r²SCAN-D4": 3.41, "B2GP-PLYP-D3(BJ)": 3.35, "CCSD(T)": 3.4}], "agreement": {"margin": 0.05, "all methods": {"on_each_member's_sign": {"agree": 8, "disagree": 0}, "on_each_pair's_order": {"agree": 18, "disagree": 0, "too_close_to_tell": 10}}, "PBE0-D3(BJ) against ωB97M-V": {"on_each_member's_sign": {"agree": 8, "disagree": 0}, "on_each_pair's_order": {"agree": 19, "disagree": 0, "too_close_to_tell": 9}, "mean_difference": -0.0275, "mean_absolute_difference_as_percent_of_the_mean_size": 0.8, "mean_absolute_difference_in_changes_between_members_as_percent_of_their_mean_size": 11.2}, "r²SCAN-D4 against ωB97M-V": {"on_each_member's_sign": {"agree": 8, "disagree": 0}, "on_each_pair's_order": {"agree": 18, "disagree": 0, "too_close_to_tell": 10}, "mean_difference": 0.0387, "mean_absolute_difference_as_percent_of_the_mean_size": 1.2, "mean_absolute_difference_in_changes_between_members_as_percent_of_their_mean_size": 23.5}, "B2GP-PLYP-D3(BJ) against ωB97M-V": {"on_each_member's_sign": {"agree": 8, "disagree": 0}, "on_each_pair's_order": {"agree": 19, "disagree": 0, "too_close_to_tell": 9}, "mean_difference": -0.0213, "mean_absolute_difference_as_percent_of_the_mean_size": 0.6, "mean_absolute_difference_in_changes_between_members_as_percent_of_their_mean_size": 9.0}, "CCSD(T) against ωB97M-V": {"on_each_member's_sign": {"agree": 7, "disagree": 0}, "on_each_pair's_order": {"agree": 12, "disagree": 0, "too_close_to_tell": 9}, "mean_difference": 0.0243, "mean_absolute_difference_as_percent_of_the_mean_size": 0.7, "mean_absolute_difference_in_changes_between_members_as_percent_of_their_mean_size": 18.1}}}, {"quantity": "the threshold at 0 K of dissociative ionisation, in eV", "methods_and_checks": ["A threshold is the least energy that an electron has to bring for the parts at rest, with no barrier or resonance calculated, and a negative one means that the step gives out energy. Single points in PySCF, in a triple-zeta basis with diffuse functions (quadruple zeta for CCSD(T)), on ωB97X-D3(BJ) structures, with a shared spin–orbit shift and, unless the value is vertical, zero-point energy. A member may never have been made. Each ion has the lowest form that any start reached. Other isomers weren't searched for, and may lie lower. The check that follows covers only the members that are marked as within it. On 16 measured thresholds of dissociative ionisation (of halomethanes, three hydrides and three carbonyls), ωB97M-V is off by a mean of 0.25 eV (2.1%), which passes the limit of 3% that was set beforehand, as do its trends."], "members": [{"member": "e⁻ + ZrCpF3 → ZrCpF2⁺ + F + 2 e⁻ (X = Cp)", "ωB97M-V": 13.2, "PBE0-D3(BJ)": 13.06, "r²SCAN-D4": 13.24, "B2GP-PLYP-D3(BJ)": 13.22}, {"member": "e⁻ + ZrHF3 → ZrHF2⁺ + F + 2 e⁻ (X = H)", "ωB97M-V": 14.52, "PBE0-D3(BJ)": 14.41, "r²SCAN-D4": 14.51, "B2GP-PLYP-D3(BJ)": 14.56, "CCSD(T)": 14.6}, {"member": "e⁻ + ZrMeF3 → ZrMeF2⁺ + F + 2 e⁻ (X = Me)", "ωB97M-V": 14.11, "PBE0-D3(BJ)": 13.96, "r²SCAN-D4": 14.04, "B2GP-PLYP-D3(BJ)": 14.15, "CCSD(T)": 14.21}, {"member": "e⁻ + ZrF4 → ZrF3⁺ + F + 2 e⁻ (X = F)", "ωB97M-V": 14.59, "PBE0-D3(BJ)": 14.49, "r²SCAN-D4": 14.56, "B2GP-PLYP-D3(BJ)": 14.65, "CCSD(T)": 14.69}, {"member": "e⁻ + ZrF3Cl → ZrF2Cl⁺ + F + 2 e⁻ (X = Cl)", "ωB97M-V": 14.53, "PBE0-D3(BJ)": 14.4, "r²SCAN-D4": 14.49, "B2GP-PLYP-D3(BJ)": 14.56, "CCSD(T)": 14.61}, {"member": "e⁻ + ZrF3(NH2) → ZrF2(NH2)⁺ + F + 2 e⁻ (X = NH2, amido)", "ωB97M-V": 13.72, "PBE0-D3(BJ)": 13.58, "r²SCAN-D4": 13.68, "B2GP-PLYP-D3(BJ)": 13.74, "CCSD(T)": 13.8}, {"member": "e⁻ + ZrF3(NMe2) → ZrF2(NMe2)⁺ + F + 2 e⁻ (X = NMe2, dimethylamido)", "ωB97M-V": 13.33, "PBE0-D3(BJ)": 13.17, "r²SCAN-D4": 13.27, "B2GP-PLYP-D3(BJ)": 13.3, "CCSD(T)": 13.37}, {"member": "e⁻ + ZrF3(OH) → ZrF2(OH)⁺ + F + 2 e⁻ (X = OH, hydroxo)", "ωB97M-V": 14.02, "PBE0-D3(BJ)": 13.9, "r²SCAN-D4": 13.99, "B2GP-PLYP-D3(BJ)": 14.06, "CCSD(T)": 14.11}], "agreement": {"margin": 0.05, "all methods": {"on_each_member's_sign": {"agree": 8, "disagree": 0}, "on_each_pair's_order": {"agree": 24, "disagree": 0, "too_close_to_tell": 4}}, "PBE0-D3(BJ) against ωB97M-V": {"on_each_member's_sign": {"agree": 8, "disagree": 0}, "on_each_pair's_order": {"agree": 27, "disagree": 0, "too_close_to_tell": 1}, "mean_difference": -0.131, "mean_absolute_difference_as_percent_of_the_mean_size": 0.9, "mean_absolute_difference_in_changes_between_members_as_percent_of_their_mean_size": 3.8}, "r²SCAN-D4 against ωB97M-V": {"on_each_member's_sign": {"agree": 8, "disagree": 0}, "on_each_pair's_order": {"agree": 24, "disagree": 0, "too_close_to_tell": 4}, "mean_difference": -0.03, "mean_absolute_difference_as_percent_of_the_mean_size": 0.3, "mean_absolute_difference_in_changes_between_members_as_percent_of_their_mean_size": 5.8}, "B2GP-PLYP-D3(BJ) against ωB97M-V": {"on_each_member's_sign": {"agree": 8, "disagree": 0}, "on_each_pair's_order": {"agree": 27, "disagree": 0, "too_close_to_tell": 1}, "mean_difference": 0.0275, "mean_absolute_difference_as_percent_of_the_mean_size": 0.2, "mean_absolute_difference_in_changes_between_members_as_percent_of_their_mean_size": 4.4}, "CCSD(T) against ωB97M-V": {"on_each_member's_sign": {"agree": 7, "disagree": 0}, "on_each_pair's_order": {"agree": 20, "disagree": 0, "too_close_to_tell": 1}, "mean_difference": 0.0814, "mean_absolute_difference_as_percent_of_the_mean_size": 0.6, "mean_absolute_difference_in_changes_between_members_as_percent_of_their_mean_size": 3.9}}}, {"quantity": "the threshold at 0 K of dissociative attachment, with the electron on what remains, in eV", "methods_and_checks": ["A threshold is the least energy that an electron has to bring for the parts at rest, with no barrier or resonance calculated, and a negative one means that the step gives out energy. Single points in PySCF, in a triple-zeta basis with diffuse functions (quadruple zeta for CCSD(T)), on ωB97X-D3(BJ) structures, with a shared spin–orbit shift and, unless the value is vertical, zero-point energy. A member may never have been made. Each ion has the lowest form that any start reached. Other isomers weren't searched for, and may lie lower. Thresholds of attachment aren't checked against measurements."], "members": [{"member": "e⁻ + ZrCpF3 → ZrCpF2⁻ + F (X = Cp)", "ωB97M-V": 6.0, "PBE0-D3(BJ)": 5.92, "r²SCAN-D4": 6.08, "B2GP-PLYP-D3(BJ)": 5.96}, {"member": "e⁻ + ZrHF3 → ZrHF2⁻ + F (X = H)", "ωB97M-V": 6.01, "PBE0-D3(BJ)": 5.9, "r²SCAN-D4": 5.98, "B2GP-PLYP-D3(BJ)": 6.02, "CCSD(T)": 5.95}, {"member": "e⁻ + ZrMeF3 → ZrMeF2⁻ + F (X = Me)", "ωB97M-V": 6.06, "PBE0-D3(BJ)": 6.02, "r²SCAN-D4": 6.2, "B2GP-PLYP-D3(BJ)": 6.03, "CCSD(T)": 5.95}, {"member": "e⁻ + ZrF4 → ZrF3⁻ + F (X = F)", "ωB97M-V": 5.7, "PBE0-D3(BJ)": 5.68, "r²SCAN-D4": 5.88, "B2GP-PLYP-D3(BJ)": 5.69, "CCSD(T)": 5.63}, {"member": "e⁻ + ZrF3Cl → ZrF2Cl⁻ + F (X = Cl)", "ωB97M-V": 5.47, "PBE0-D3(BJ)": 5.49, "r²SCAN-D4": 5.71, "B2GP-PLYP-D3(BJ)": 5.5, "CCSD(T)": 5.42}, {"member": "e⁻ + ZrF3(NH2) → ZrF2(NH2)⁻ + F (X = NH2, amido)", "ωB97M-V": 6.07, "PBE0-D3(BJ)": 6.0, "r²SCAN-D4": 6.19, "B2GP-PLYP-D3(BJ)": 6.02, "CCSD(T)": 5.94}, {"member": "e⁻ + ZrF3(NMe2) → ZrF2(NMe2)⁻ + F (X = NMe2, dimethylamido)", "ωB97M-V": 6.09, "PBE0-D3(BJ)": 6.02, "r²SCAN-D4": 6.17, "B2GP-PLYP-D3(BJ)": 6.05, "CCSD(T)": 5.97}, {"member": "e⁻ + ZrF3(OH) → ZrF2(OH)⁻ + F (X = OH, hydroxo)", "ωB97M-V": 5.99, "PBE0-D3(BJ)": 5.92, "r²SCAN-D4": 6.1, "B2GP-PLYP-D3(BJ)": 5.96, "CCSD(T)": 5.89}], "agreement": {"margin": 0.05, "all methods": {"on_each_member's_sign": {"agree": 8, "disagree": 0}, "on_each_pair's_order": {"agree": 18, "disagree": 2, "too_close_to_tell": 8}}, "PBE0-D3(BJ) against ωB97M-V": {"on_each_member's_sign": {"agree": 8, "disagree": 0}, "on_each_pair's_order": {"agree": 21, "disagree": 0, "too_close_to_tell": 7}, "mean_difference": -0.055, "mean_absolute_difference_as_percent_of_the_mean_size": 1.0, "mean_absolute_difference_in_changes_between_members_as_percent_of_their_mean_size": 20.3}, "r²SCAN-D4 against ωB97M-V": {"on_each_member's_sign": {"agree": 8, "disagree": 0}, "on_each_pair's_order": {"agree": 21, "disagree": 0, "too_close_to_tell": 7}, "mean_difference": 0.115, "mean_absolute_difference_as_percent_of_the_mean_size": 2.1, "mean_absolute_difference_in_changes_between_members_as_percent_of_their_mean_size": 40.2}, "B2GP-PLYP-D3(BJ) against ωB97M-V": {"on_each_member's_sign": {"agree": 8, "disagree": 0}, "on_each_pair's_order": {"agree": 19, "disagree": 0, "too_close_to_tell": 9}, "mean_difference": -0.02, "mean_absolute_difference_as_percent_of_the_mean_size": 0.5, "mean_absolute_difference_in_changes_between_members_as_percent_of_their_mean_size": 14.0}, "CCSD(T) against ωB97M-V": {"on_each_member's_sign": {"agree": 7, "disagree": 0}, "on_each_pair's_order": {"agree": 13, "disagree": 0, "too_close_to_tell": 8}, "mean_difference": -0.0914, "mean_absolute_difference_as_percent_of_the_mean_size": 1.5, "mean_absolute_difference_in_changes_between_members_as_percent_of_their_mean_size": 15.0}}}]}